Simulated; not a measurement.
{"formula": "La3Rh2Ir7", "space_group": "R-3m", "property": "relaxed structure and formation energy", "method": {"name": "r²SCAN", "program": "dft", "known_error": "On alloys and other crystals with few anions or none in our tests, it missed measured formation enthalpies by 0.05 eV per atom and volumes by 1.5% on average. Its competing phases and elements may have used any of our builds. Put on one zero, their energies agreed within 0.13 meV per atom in nine of ten, but about one magnetic run in fifty ended in another state."}, "notes": ["A learned potential took the relaxation's first steps, and DFT finished it. No distortion of lower symmetry was looked for, except any that an order of spins or orbitals brings, so the crystal may be unstable against one.", "The values with spin–orbit coupling rest on a further run, with no atom moved. All the others leave it out.", "The hull is built from a list of measured and predicted phases of these elements, in the same method. Most of those were relaxed by a learned potential and then loosely by DFT, which in a few left the potential's cell as it was.", "In our tests the cohesive energies of 22 transition metals missed by 0.4 eV per atom on average, and a compound carries its elements' errors in proportion.", "The states at the Fermi level are averaged over about 0.1 eV.", "A label such as La1 counts that element's sites, in the structure's order.", "The formation energy is relative to double hcp La, fcc Rh and fcc Ir.", "Our list of phases has no other structure of this formula, so none was compared."], "structure": {"cell": {"a": 5.361, "c": 26.585}, "sites": [["La", "3a", 0, 0, 0], ["La", "6c", 0, 0, 0.1395], ["Rh", "6c", 0, 0, 0.3319], ["Ir", "3b", 0, 0, 0.5], ["Ir", "18h", 0.165, 0.835, 0.4137]], "relaxed_in": "r²SCAN", "before_relaxation": {"source": "a calculated one from the Alexandria database", "space_group": "R-3m", "cell": {"a": 5.385, "c": 26.808}, "sites": [["La", "3a", 0, 0, 0], ["La", "6c", 0, 0, 0.1395], ["Rh", "6c", 0, 0, 0.3323], ["Ir", "3b", 0, 0, 0.5], ["Ir", "18h", 0.1656, 0.8344, 0.4142]]}}, "values": {"formation_energy_eV_per_atom": -0.609, "energy_above_hull_meV_per_atom": 0, "cohesive_energy_eV_per_atom": 6.65, "band_gap_eV": 0.0, "states_at_fermi_level_per_eV_per_atom": 0.87, "unenhanced_sommerfeld_coefficient_mJ_per_K2_per_mol_of_atoms": 2.04, "density_g_per_cm3": 14.82, "volume_Å3_per_atom": 18.38, "magnetic_order": "none", "formation_energy_with_spin_orbit_eV_per_atom": -0.613, "band_gap_with_spin_orbit_eV": 0.0, "states_at_fermi_level_with_spin_orbit_per_eV_per_atom": 0.77, "dimensions_of_bonding": 3, "is_polar": false, "nearest_neighbours_Å": {"Rh–Ir": 2.62, "Ir–Ir": 2.65, "La–Rh": 3.1, "La–Ir": 3.11}, "neighbours": {"La1": "6 Rh at 3.10 Å, 12 Ir at 3.43 Å and 2 La at 3.71 Å", "La2": "12 Ir (6 at 3.11, 3 at 3.18 and 3 at 3.40 Å) and 4 La (3 at 3.42 and 1 at 3.71 Å)", "Rh": "6 Ir (3 at 2.62 and 3 at 2.66 Å), 3 La at 3.10 Å and 3 Rh at 3.10 Å", "Ir1": "6 Ir at 2.76 Å and 6 La at 3.18 Å [icosahedron]", "Ir2": "2 Rh at 2.62 and 2.66 Å, 5 Ir (2 at 2.65, 2 at 2.71 and 1 at 2.76 Å) and 5 La (2 at 3.11, 1 at 3.40 and 2 at 3.43 Å) [icosahedron]"}, "lowest_mixture_of_other_formulas": [{"formula": "La2Rh2Ir5", "space_group": "R-3m", "share_of_atoms": 0.75, "formation_energy_eV_per_atom": -0.544, "structure_is_by_analogy": true}, {"formula": "LaIr2", "space_group": "Fd-3m", "share_of_atoms": 0.25, "formation_energy_eV_per_atom": -0.781, "structure_is_from": "the Materials Project"}], "energy_above_that_mixture_meV_per_atom": -5}, "notes_on_the_results": {"notes": ["The relaxed crystal is itself among the listed phases, one from Alexandria.", "No lower state came from starting with parallel or opposed spins."]}, "run_times": {"relaxation_and_ground_state": ["The learned potential PET-MAD, first guess at the structure, which DFT may not use (12 atoms): 9 s on 4 vCPUs (AMD EPYC).", "r²SCAN single point, 16 runs (12 atoms): from 10 s (200 k-points, light settings) to 70 s (196 k-points, spin-polarised, light settings) on 4 vCPUs, summing to 8.7 min.", "r²SCAN single point, 4 runs (spin-polarised, light settings): from 18 s (24 atoms, 98 k-points) to 36 s (24 atoms, 100 k-points) on 16 vCPUs (AMD EPYC), summing to 2.0 min.", "r²SCAN relaxation (12 atoms, 196 k-points, 4 steps): 12 s on 16 vCPUs (AMD EPYC).", "r²SCAN single point with band energies (12 atoms, 242 k-points, bands at 98 k-points): 12 s on 16 vCPUs (AMD EPYC).", "r²SCAN single point with density of states (12 atoms, 108 k-points, 864-point k-mesh for the density of states): 10 s on 16 vCPUs (AMD EPYC).", "r²SCAN+SOC single point with density of states (12 atoms, 108 k-points, 864-point k-mesh for the density of states): 33 s on 16 vCPUs (AMD EPYC).", "Together these used 86 vCPU-minutes."]}}